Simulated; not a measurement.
{"reaction": "SeHMe → Se + CH4", "what": "Reductive elimination of H–Me from hydrido(methyl)selenium, in the gas", "ligands": {"Me": "methyl"}, "about": "Each species is calculated as one uncharged molecule in vacuum, in its lowest form found, whatever its form in a real solid, liquid or vapour. Molecules are chosen to fill series, and some have never been made.", "series": ["Reductive elimination of H–Me from MHMe, in the gas", "Reductive elimination of H–X from SeHX, in the gas"], "method": {"program": "The DFT code, in Gaussian basis sets, with all electrons and scalar relativity (X2C).", "structures": "Shapes, conformers and spins were searched with the learned potential OrbMol-v2. The lowest few of each spin were then relaxed in PBE0-D3(BJ), which also gave the harmonic vibrations. That used x2c-TZVPPall on C and H, and the energies' basis on other atoms.", "energies": "Single points on those structures, each with a search for lower electronic states, in x2c-TZVPPall (quadruple zeta from K on) with added diffuse functions, and with no counterpoise correction. Open shells are unrestricted, and so is a singlet where that lowers it. Each species has the spin that is lowest in ωB97M-V, which is the main method. ωB97M(2) is a double hybrid.", "CCSD(T)": "On restricted Hartree–Fock orbitals, in x2c-TZVPPall, plus MP2's change on going to x2c-QZVPPall with added diffuse functions. Hf to Hg instead have cc-pwCVTZ-PP and cc-pwCVQZ-PP, with core potentials. The valence is correlated, with any shells just under it, and the rest is frozen. It isn't extrapolated to a complete basis.", "thermal_terms": "An ideal gas at 1 bar, of rigid rotors with PBE0-D3(BJ)'s unscaled harmonic vibrations. The entropy of modes under about 100 cm⁻¹ is damped by Grimme's formula. Only one conformer counts, so entropies and free energies of floppy molecules are rough. All the methods share these terms, and the spin–orbit shift.", "charges_and_bond_orders": "Intrinsic charges and spin populations come from the DFT code's own form of intrinsic atomic orbitals, and bond orders are Wiberg–Mayer indices in similar orbitals.", "spin_orbit_coupling": "Only degenerate radicals' first-order lowering is counted, from their PBE0 orbitals, or for a free atom from the DFT code's built-in PBE atom."}, "check_against_measurements": "This reaction counts as unchecked, as the check had too few cases like it. On 16 measured enthalpies of reductive elimination (of H2, CH4, SiH4 or a halogen, mostly from groups 13 and 14), ωB97M-V is off by a mean of 11 kJ/mol (3.7%), and passes the marks that were set beforehand.", "check_of_the_search": "Of 139 random reactions that were searched again, with 2.5 times the effort and other random starts, 0 of 263 species and 2 of 32 saddles came out over 4 kJ/mol lower. The largest fall in a barrier was 41 kJ/mol (13%). The reaction enthalpies moved by a mean of 0.1 kJ/mol (0.04%). That leaves out 1 whose repeat hadn't ended.", "products_less_reactants": {"enthalpy_at_298_K_kJ_per_mol": {"ωB97M-V": 134.8, "PBE0-D3(BJ)": 147.8, "r²SCAN-D4": 145.7, "ωB97M(2)": 142.8, "CCSD(T)": 137.3}, "agreement": "The 5 values agree on its sign. They span 13 kJ/mol, or 10% of ωB97M-V's.", "its_parts_kJ_per_mol": {"ωB97M-V electronic energy": 142.6, "spin–orbit shift": -12.1, "PBE0-D3(BJ) zero-point energy": 0.5, "heating to 298 K": 3.8}, "PBE0-D3(BJ)_entropy_at_298_K_J_per_mol_K": 95, "ωB97M-V_Gibbs_energy_at_1_bar_kJ_per_mol": {"298 K": 106, "500 K": 87, "700 K": 68}, "D3(BJ)_dispersion's_part_of_PBE0's_value_kJ_per_mol": 4.7}, "barrier": {"path": "One step, in the reactant's spin, in which a hydrogen moves from the centre to the ligand, which leaves. No other mechanism was searched, and one may be faster. No saddle in the product's spin was searched, nor the crossing to it, so the real rate may be higher or lower by powers of ten.", "no_result": "The learned potential OrbMol-v2 found a saddle point, but neither PBE0-D3(BJ) nor ωB97M-V gave one from it that joins these reactants and products. That doesn't show that there is none."}, "species": [{"species": "SeHMe", "name": "hydrido(methyl)selenium", "formula": "CH4Se", "spin": "singlet", "starts_relaxed": {"by the learned potential": 24, "by DFT, until clearly higher": 3}, "in_PBE0-D3(BJ)": {"bonds_to_the_centre": [{"ligand": "H", "count": 1, "distances_Å": {"Se–H": 1.466}, "bond_order": 0.98, "relaxed_force_constant_N_per_m": 346, "ligand's_intrinsic_charge_e": 0.07}, {"ligand": "Me", "count": 1, "distances_Å": {"Se–C": 1.948}, "bond_order": 1.02, "relaxed_force_constant_N_per_m": 259, "ligand's_intrinsic_charge_e": -0.05}], "angles_degrees": {"C–Se–H": [95]}, "centre's_charge_e": {"intrinsic": -0.02, "Bader": 0.17}, "dipole_moment_D": 1.36, "highest_filled_level_eV": -6.49, "orbital_gap_eV": 6.06, "zero_point_energy_kJ_per_mol": 117.0, "entropy_at_298_K_J_per_mol_K": 268, "strongest_harmonic_infrared_bands_[cm⁻¹,km/mol]": [[915, 7], [1004, 13], [1475, 8], [2428, 18], [3081, 15]], "atoms_Å": "Se 0.000 0.000 0.000; H -1.456 -0.031 -0.170; C -0.039 0.921 1.716; H -0.501 1.900 1.613; H -0.560 0.323 2.459; H 1.001 1.041 2.013"}}, {"species": "Se", "name": "selenium atom", "formula": "Se", "spin": "triplet", "⟨S²⟩_in_ωB97M-V": 2.003, "spins_tried": ["singlet", "triplet"], "electronic_energies_of_other_low_spins_over_this_one_kJ_per_mol": {"broken-symmetry singlet (a mixture of spins, with ⟨S²⟩ = 1.01 in ωB97M-V)": {"ωB97M-V": 37.3, "PBE0-D3(BJ)": 37.9, "r²SCAN-D4": 34.9, "ωB97M(2)": 42.4}}, "in_PBE0-D3(BJ)": {"centre's_intrinsic_spin_population": 2.0, "dipole_moment_D": 0.0, "highest_filled_level_eV": -6.86, "orbital_gap_eV": 2.66, "zero_point_energy_kJ_per_mol": 0.0, "entropy_at_298_K_J_per_mol_K": 177, "atoms_Å": "Se 0.000 0.000 0.000"}}, {"species": "CH4", "name": "methane", "formula": "CH4", "smiles": "C", "spin": "singlet"}], "run_times": ["search over shapes, conformers and spins, with the learned potential OrbMol-v2, 2 runs (5 to 6 atoms): 17 to 28 s each on 4 vCPUs (AMD EPYC).", "PBE0-D3(BJ) relaxations and vibrations, in the DFT code, 3 runs (1 to 6 atoms): 7 to 81 s each on 4 vCPUs (AMD EPYC).", "single points in four functionals, with PBE0's charges and bond orders, in the DFT code, 4 runs (1 to 6 atoms): 11 to 47 s each on 4 vCPUs (AMD EPYC).", "CCSD(T) in a triple-zeta basis, and MP2 in a quadruple-zeta one, in the DFT code (6 atoms): 11 s on 8 vCPUs (AMD EPYC).", "CCSD(T) in a triple-zeta basis, and MP2 in a quadruple-zeta one, in the DFT code, 2 runs (1 to 5 atoms): 5 to 7 s each on 4 vCPUs (AMD EPYC).", "search for the saddle point, with the learned potential OrbMol-v2 (6 atoms): 74 s on 4 vCPUs (AMD EPYC).", "PBE0-D3(BJ) saddle search and vibrations, in the DFT code (6 atoms): 26 s on 4 vCPUs (AMD EPYC).", "ωB97M-V saddle search, relaxations and vibrations, in the DFT code (6 atoms): 112 s on 4 vCPUs (AMD EPYC)."]}